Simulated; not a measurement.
{"formula": "FrAuBr3", "space_group": "I4/mmm", "property": "band gap", "method": {"name": "HSE06, without phonons or spin–orbit coupling, but for the values that name the coupling", "program": "dft", "known_error": "In our one test on a compound with trivalent Cu, Ag or Au, the mixed-valent AgO, HSE06's gap was a few tenths of an eV narrower than the measured one, though it often overstates other metals' gaps between d levels."}, "notes": ["HSE06's band edges were sought on its k-mesh, at points where the ground state's bands lie at or near their edges, and where its own levels pointed to a narrower gap. So a place that symmetry doesn't fix is usually taken from those bands, and is only rough.", "The change that spin–orbit coupling makes to the gap is from HSE06 made self-consistent with it.", "Coordinates of k are in the reciprocal axes of the conventional cell.", "The remaining notes are on the crystal's structure and ground state.", "Nearly all the compounds of Fr from which the hull is built are copies of like elements' compounds, so a missing competing phase is likelier than usual."], "values": {"band_gap_eV": 0.84, "gap_type": "indirect", "valence_top_at": "near k = (0.4, 0, 0)", "conduction_bottom_at": "near k = (0.5, 0, 0.11)", "least_direct_gap_eV": 0.89, "least_direct_gap_at": "near k = (0.45, 0, 0.05)", "band_gap_with_spin_orbit_eV": 0.84, "least_direct_gap_with_spin_orbit_eV": 0.88}, "structure": {"cell": {"a": 7.718, "c": 11.334}, "sites": [["Fr", "4d", 0, 0.5, 0.25], ["Au", "2a", 0, 0, 0], ["Au", "2b", 0, 0, 0.5], ["Br", "4e", 0, 0, 0.2158], ["Br", "8h", 0.2716, 0.2716, 0]], "relaxed_in": "r²SCAN+rVV10", "starting_structure": "a guess, made by putting other elements into another crystal's structure, with its cell estimated from like compounds, by learned potentials and a fit to DFT's volumes"}, "ground_state": {"method": "r²SCAN+rVV10", "program": "dft", "energy_above_hull_meV_per_atom": 0, "band_gap_eV": 0.51, "band_gap_with_spin_orbit_eV": 0.49, "magnetic_order": "none"}, "notes_on_the_results": {"notes": ["At their nearest, the two edges' k-points lie 0.10 Å⁻¹ apart.", "The coupling changes the ground state's gap by at most a third, and on average narrows its direct gaps by under a third of the least one, so the bands are taken not to be inverted by it.", "In hindsight, the test on AgO probably shows no error of HSE06's."]}, "run_times": {"this_property": ["HSE06 single point with band energies (10 atoms, 75 k-points, bands at 4 k-points): 30 s on 32 vCPUs (Intel Xeon).", "HSE06 single point with band energies (10 atoms, 3×3×3 k-mesh, bands at 4 k-points): 25 s on 16 vCPUs (Intel Xeon).", "HSE06+SOC single point with band energies (10 atoms, 3×3×3 k-mesh, bands at 4 k-points): 14 min on 32 vCPUs (Intel Xeon).", "Together these used 7.7 vCPU-hours."]}}